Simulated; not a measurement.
{"formula": "Ca4Sn5Ge2", "space_group": "P2/m", "property": "Mössbauer parameters", "of": {"nucleus": "119Sn"}, "method": {"name": "r²SCAN", "program": "dft", "known_error": "In our tests its isomer shifts missed 27 measured ones by 0.12 mm/s on average, and its splittings were typically a quarter off, and too large for tin(II)."}, "notes": ["The parameters are for atoms at rest. Velocities are for the γ ray of 23.87 keV. The splitting has the sign of eQVzz, for the excited level's tabulated quadrupole moment Q of −132 mb (Stone, IAEA, INDC(NDS)-0833, 2021). A site's number counts its element's sites in the structure's order.", "The isomer shift is against CaSnO₃ or SnO₂, from the density at the nucleus by a straight line that is fitted to the measured shifts of 27 sites. How well it ranks similar crystals hasn't been tested.", "Spin–orbit coupling is left out, which can move the gradients at and beside Sn. In our tests it moved some heavy elements' by next to nothing, and Bi's in Bi₂Se₃ by over half."], "caution": "The crystal's structure or ground state is in some doubt; see the notes after the results.", "values": {"sites": {"Sn1": {"isomer_shift_mm_per_s": 2.37, "quadrupole_splitting_mm_per_s": -1.9, "Vzz_1e21_V_per_m2": 22.2, "asymmetry": 0.44, "Vzz_axis": "at 38° to its shortest bond (to Sn)"}, "Sn2": {"isomer_shift_mm_per_s": 2.31, "quadrupole_splitting_mm_per_s": 1.29, "Vzz_1e21_V_per_m2": -15.2, "asymmetry": 0.38, "Vzz_axis": "along b"}, "Sn3": {"isomer_shift_mm_per_s": 2.23, "quadrupole_splitting_mm_per_s": 1.47, "Vzz_1e21_V_per_m2": -17.4, "asymmetry": 0.34, "Vzz_axis": "along b"}}, "mean_isomer_shift_mm_per_s": 2.29}, "structure": {"cell": {"a": 7.531, "b": 4.513, "c": 8.836, "beta": 94.36}, "sites": [["Ca", "2m", 0.2672, 0, 0.59], ["Ca", "2m", 0.287, 0, 0.1368], ["Sn", "1b", 0, 0.5, 0], ["Sn", "2n", 0.0478, 0.5, 0.3398], ["Sn", "2n", 0.3627, 0.5, 0.8662], ["Ge", "2n", 0.416, 0.5, 0.3716]], "relaxed_in": "r²SCAN", "starting_structure": "a calculated one from the Alexandria database"}, "ground_state": {"method": "r²SCAN", "program": "dft", "energy_above_hull_meV_per_atom": 72, "magnetic_order": "none"}, "notes_on_the_results": {"notes": ["By Löwdin's projections, Sn1's valence shell holds 1.50 s and 2.80 p electrons, of which the p orbital along the axis of Vzz holds 0.70 electrons, and the two across it 1.05 each on average; Sn2's valence shell holds 1.48 s and 2.79 p electrons, of which the p orbital along the axis of Vzz holds 1.14 electrons, and the two across it 0.83 each on average; Sn3's valence shell holds 1.46 s and 2.84 p electrons, of which the p orbital along the axis of Vzz holds 1.17 electrons, and the two across it 0.83 each on average. These counts move charge from anions to cations, so they compare only between sites with like neighbours, and to about 0.03 electron. In our tests such counts followed large changes of a gradient, but not always those of about 10%. In a few test crystals an s electron was worth about +3.6 mm/s of shift, and a p electron −0.4.", "The remaining notes are on the crystal's structure and ground state.", "The crystal's relaxation moved far from the starting structure."]}, "run_times": {"this_property": ["r²SCAN single point with electric field gradients, 2 runs (11 atoms): 10 s (320 k-points) and 15 s (630 k-points) on 16 vCPUs (AMD EPYC).", "r²SCAN single point (11 atoms, 320 k-points): 23 s on 16 vCPUs (AMD EPYC).", "Together these used 13 vCPU-minutes."]}}